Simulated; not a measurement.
{"formula": "Ba2Pd6GaSb", "space_group": "R-3m", "property": "relaxed structure and formation energy", "method": {"name": "r²SCAN", "program": "dft", "known_error": "On alloys and other crystals with few anions or none in our tests, it missed measured formation enthalpies by 0.05 eV per atom and volumes by 1.5% on average. Its competing phases and elements may have used any of our builds. Put on one zero, their energies agreed within 0.13 meV per atom in nine of ten, but about one magnetic run in fifty ended in another state."}, "notes": ["A learned potential took the relaxation's first steps, and DFT finished it. No distortion of lower symmetry was looked for, except any that an order of spins or orbitals brings, so the crystal may be unstable against one.", "The values with spin–orbit coupling rest on a further run, with no atom moved. All the others leave it out.", "The hull is built from a list of measured and predicted phases of these elements, in the same method. Most of those were relaxed by a learned potential and then loosely by DFT, which in a few left the potential's cell as it was.", "In our tests the cohesive energies of 22 transition metals missed by 0.4 eV per atom on average, and a compound carries its elements' errors in proportion.", "The states at the Fermi level are averaged over about 0.1 eV.", "Our list of phases has no other structure of this formula, so none was compared."], "values": {"formation_energy_eV_per_atom": -0.663, "energy_above_hull_meV_per_atom": 64, "cohesive_energy_eV_per_atom": 4.07, "band_gap_eV": 0.0, "states_at_fermi_level_per_eV_per_atom": 0.16, "unenhanced_sommerfeld_coefficient_mJ_per_K2_per_mol_of_atoms": 0.39, "density_g_per_cm3": 7.83, "volume_Å3_per_atom": 23.44, "magnetic_order": "none", "formation_energy_with_spin_orbit_eV_per_atom": -0.658, "band_gap_with_spin_orbit_eV": 0.0, "states_at_fermi_level_with_spin_orbit_per_eV_per_atom": 0.18, "dimensions_of_bonding": 3, "is_polar": false, "nearest_neighbours_Å": {"Pd–Ga": 2.5, "Pd–Sb": 2.57, "Ba–Pd": 3.25}, "neighbours": {"Ba": "12 Pd (3 at 3.25, 6 at 3.62 and 3 at 3.75 Å) and 1 Sb at 3.78 Å [3 more Sb at 4.42 Å]", "Pd": "1 Ga at 2.50 Å, 1 Sb at 2.57 Å, 4 Pd (2 at 2.71 and 2 at 3.02 Å) and 4 Ba (1 at 3.25, 2 at 3.62 and 1 at 3.75 Å)", "Ga": "6 Pd at 2.50 Å", "Sb": "6 Pd at 2.57 Å and 2 Ba at 3.78 Å [6 more Ba at 4.42 Å]"}, "lowest_mixture_of_other_formulas": [{"formula": "BaPd2", "space_group": "Fd-3m", "share_of_atoms": 0.3, "formation_energy_eV_per_atom": -0.648, "structure_is_from": "the Materials Project"}, {"formula": "Pd2Ga", "space_group": "Pnma", "share_of_atoms": 0.3, "formation_energy_eV_per_atom": -0.645, "structure_is_from": "the Materials Project"}, {"formula": "BaPd3Sb", "space_group": "I4_1md", "share_of_atoms": 0.25, "formation_energy_eV_per_atom": -0.74, "structure_is_by_analogy": true}, {"formula": "BaPdSb", "space_group": "P-6m2", "share_of_atoms": 0.15, "formation_energy_eV_per_atom": -1.031, "structure_is_by_analogy": true}], "energy_above_that_mixture_meV_per_atom": 64}, "structure": {"cell": {"a": 6.884, "c": 17.133}, "sites": [["Ba", "6c", 0, 0, 0.2796], ["Pd", "18h", 0.1313, 0.8687, 0.1137], ["Ga", "3a", 0, 0, 0], ["Sb", "3b", 0, 0, 0.5]], "relaxed_in": "r²SCAN", "before_relaxation": {"source": "a calculated one from the Alexandria database", "space_group": "R-3m", "cell": {"a": 6.937, "c": 17.311}, "sites": [["Ba", "6c", 0, 0, 0.2802], ["Pd", "18h", 0.1319, 0.8681, 0.1136], ["Ga", "3a", 0, 0, 0], ["Sb", "3b", 0, 0, 0.5]]}}, "notes_on_the_results": {"notes": ["The formation energy is relative to bcc Ba, fcc Pd (ferromagnetic in r²SCAN, unlike the real metal; the moments lower that metal by about 10 meV per Pd atom), α-Ga and rhombohedral Sb.", "No lower state came from starting with parallel spins.", "It has no gap, as the valence and conduction bands overlap, by at least 0.27 eV.", "With spin–orbit coupling it has no gap, as the valence and conduction bands overlap by at least 0.35 eV. Without it there is none, as they overlap by at least 0.27 eV. The two overlaps come from different k-points, so a change in them needn't all be the coupling's."]}, "run_times": {"relaxation_and_ground_state": ["The learned potential PET-MAD, first guess at the structure, which DFT may not use (10 atoms): 17 s on 4 vCPUs (Intel Xeon).", "r²SCAN single point, 5 runs (10 atoms): from 6 s to 19 s (both of those: 5×5×5 k-mesh, spin-polarised, light settings) on 4 vCPUs, summing to 65 s.", "r²SCAN relaxation (10 atoms, 243 k-points, 5 steps): 10 s on 16 vCPUs (AMD EPYC).", "r²SCAN single point with band energies, 2 runs (10 atoms, 6×6×6 k-mesh): 11 s (bands at 111 k-points) and 16 s (bands at 360 k-points) on 16 vCPUs (AMD EPYC).", "r²SCAN single point with band energies (10 atoms, 6×6×6 k-mesh, bands at 26 k-points): 14 s on 4 vCPUs (AMD EPYC).", "r²SCAN single point with density of states (10 atoms, 108 k-points, 864-point k-mesh for the density of states): 8 s on 16 vCPUs (AMD EPYC).", "r²SCAN+SOC single point with density of states (10 atoms, 108 k-points, 864-point k-mesh for the density of states): 31 s on 16 vCPUs (AMD EPYC).", "r²SCAN+SOC single point with band energies (10 atoms, 108 k-points, bands at 8 k-points): 11 s on 16 vCPUs (AMD EPYC).", "Together these used 30 vCPU-minutes."]}}